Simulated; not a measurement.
{"formula": "CaBi2O(BO3)2", "space_group": "Pnma", "property": "refractive index and optical absorption", "method": {"name": "r²SCAN with spin–orbit coupling, by independent particles, with the shift that would give HSE06's gap without the coupling, and without excitons, local fields or phonons", "program": "dft", "known_error": "In our tests it missed 15 measured gaps of compounds of Tl, Pb or Bi by 0.4 eV on average, mostly too low, and eight refractive indices were 4% too high."}, "notes": ["Each transition is smeared by 0.1 eV, which limits how well an onset is placed.", "Local fields would lower the index and the absorption most for light polarised perpendicular to its layers. In our tests on four layered semiconductors, that index less the one within the layers was 0.2 to 0.6 too high, so a large birefringence may be half the real one, and a small one many times too small or of the wrong sign.", "The remaining notes are on the crystal's structure and ground state.", "Without spin–orbit coupling, a wide gap in r²SCAN+rVV10 of an oxide of Bi is typically within about 10% of the measured edge of absorption.", "With spin–orbit coupling a gap in r²SCAN+rVV10 is usually too narrow, so it needn't be nearer the real one than the gap without."], "caution": "The crystal's structure or ground state is in some doubt; see the notes after the results.", "structure": {"cell": {"a": 8.856, "b": 12.453, "c": 5.443}, "sites": [["Ca", "4c", 0.168, 0.25, 0.0462], ["Bi", "8d", 0.1711, 0.589, 0.0611], ["B", "8d", 0.017, 0.1191, 0.5106], ["O", "4c", 0.366, 0.25, 0.4682], ["O", "8d", 0.0933, 0.1094, 0.2952], ["O", "8d", 0.1028, 0.1212, 0.7259], ["O", "8d", 0.1366, 0.6219, 0.4636]], "relaxed_in": "r²SCAN+rVV10", "starting_structure": "a calculated one from the Materials Project"}, "values": {"refractive_index_at_long_wavelengths": 2.1, "electronic_permittivity": 4.41, "refractive_index_at_589_nm": 2.17, "refractive_index_at_589_nm_by_polarisation": {"along a": 2.24, "along b": 2.1, "along c": 2.17}, "birefringence_at_long_wavelengths": 0.126, "birefringence_at_589_nm": 0.144, "abbe_number": 20, "onset_of_direct_absorption_at_1_per_μm_eV": 3.87, "onset_above_band_gap_eV": 0.04, "onset_of_direct_absorption_at_10_per_μm_eV": 4.21, "direct_absorption_at_589_nm_per_μm": 0, "efficiency_of_an_ideal_solar_cell_0.5_μm_thick_by_direct_absorption_percent": 0.1}, "ground_state": {"method": "r²SCAN+rVV10", "program": "dft", "energy_above_hull_meV_per_atom": 0, "magnetic_order": "none"}, "notes_on_the_results": {"notes": ["Every transition is moved up by 0.62 eV, which without the coupling would make the least direct gap 4.38 eV, as in HSE06. The coupling narrows r²SCAN's least direct gap by 0.56 eV, to 3.21 eV, which the shift makes 3.83 eV. It narrows r²SCAN's band gap by 0.56 eV, and the same change turns the 4.38 eV in HSE06 into 3.83 eV.", "Some polarisation reaches 1 per μm at 3.83 eV, and at 4.04 eV all of them do, a spread of 0.21 eV. By axis, it is first reached at 3.83 eV along a, 3.97 eV along b and 4.04 eV along c.", "Up to 11 eV, the mean ε₂, smoothed by 0.1 eV, has peaks of 4.4 at 5.5 eV, 4.6 at 7.4 eV and 3.9 at 9.7 eV.", "Without the coupling, by the same functional and shift, absorption would reach 1 per μm at 4.44 eV, which is 0.06 eV above its band gap of 4.38 eV; the spread between polarisations would be 0.46 eV; the index at 589 nm would be 2.12; the Abbe number would be 26.0; a film's efficiency would be 0.0%.", "The remaining notes are on the crystal's structure and ground state.", "The ground state's band edges weren't searched for again with spin–orbit coupling, so its gap with that may be too wide."]}, "run_times": {"this_property": ["r²SCAN single point, 2 runs (48 atoms): 30 s (24 k-points) and 41 s (60 k-points) on 4 vCPUs (Intel Xeon 6975P-C).", "r²SCAN single point with band energies, 2 runs (48 atoms, 24 k-points): 27 s (bands at 4 k-points) and 75 s (bands at 42 k-points) on 4 vCPUs (Intel Xeon).", "HSE06 single point with band energies (48 atoms, 18 k-points, bands at 6 k-points): 67 s on 32 vCPUs (AMD EPYC).", "r²SCAN+SOC single point with band energies (48 atoms, 24 k-points, with a search for the band edges over many further k-points): 50 s on 16 vCPUs (AMD EPYC).", "r²SCAN+SOC single point with independent-particle optics (48 atoms, 72 k-points, 576-point k-mesh for the optics, 658 bands): 29 min on 16 vCPUs (AMD EPYC).", "r²SCAN single point with independent-particle optics, 2 runs (48 atoms, 329 bands): 61 s (36 k-points, 18-point k-mesh for the optics, k·p interpolation between the k-points) and 3.2 min (72 k-points, 576-point k-mesh for the optics) on 16 vCPUs (AMD EPYC).", "Together these used 9.9 vCPU-hours."]}}